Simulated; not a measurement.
{"formula": "ZrPt", "space_group": "Pm-3m", "property": "orbital make-up of the electronic states", "method": {"name": "r²SCAN, with Löwdin's projections of the states", "program": "our DFT code", "known_error": "In our tests on 61 crystals, our DFT code and VASP agreed within 0.05 eV on a centre and 1 point on a share nine times in ten, but another choice of orbitals often changes a share by 10 to 60% of itself, and typically moves a centre by 0.1 eV, or by 0.3 for an early metal's d and 0.7 for a metal's p."}, "notes": ["Our DFT code projects the states on free atoms' orbitals, made orthogonal by Löwdin's method, and our own script averages over energy, so counts and shares are approximate.", "A shell's centre is the mean energy of the middle 80% of its filled states, over all its element's atoms, and its marks are the means around their 10% and 90% points. Its count includes its share of the bonds, so a formally empty shell has one too.", "Energies are from the Fermi level, and states are counted down to −12 eV, or −17 for Zr 4d. A shell may have gaps between its marks, so its centre is a mean and needn't be a level. Weight in a distant band can pull a mark far out, and the centre too.", "Densities of states are of both spins, and are converged to about 5%, except beside narrow peaks and in dips. Those at the Fermi level are averaged over about 0.1 eV, so beside a steep edge they take in its tail.", "The rest of the states lies in shells that aren't named, such as most elements' outer s, or in no orbital, as between the atoms. Most metals' empty p shells aren't projected on, so their neighbours' counts and shares take in part of that weight.", "These states are calculated without spin–orbit coupling, which would split Pt 5d.", "The remaining notes are on the crystal's structure and ground state.", "A real form can lie above another if it is made at high pressure or temperature. DFT can also misrank two forms, as r²SCAN puts rutile above anatase, and hcp Co above bcc."], "structure": {"cell": {"a": 3.342}, "sites": [["Zr", "1a", 0, 0, 0], ["Pt", "1b", 0.5, 0.5, 0.5]], "relaxed_in": "r²SCAN", "starting_structure": "a calculated one from the Materials Project"}, "values": {"filled_shells": {"Zr 4d": {"electrons_per_atom": 2.9, "centre_eV": -3.06, "lower_mark_eV": -5.6, "upper_mark_eV": -0.3}, "Pt 5d": {"electrons_per_atom": 8.9, "centre_eV": -4.01, "lower_mark_eV": -5.3, "upper_mark_eV": -2.1}}, "states_at_the_fermi_level_per_eV_per_atom": 0.94, "mean_states_per_eV_per_atom_in_ranges_from_the_fermi_level": {"−1.5 to 0 eV": 0.65, "−0.3 to 0 eV": 0.93, "0 to 0.3 eV": 0.94, "0 to 1.5 eV": 1.17}, "shares_at_the_fermi_level_percent": {"Zr 4d": 63, "Pt 5d": 21, "the rest": 17}, "states_at_the_fermi_level_per_eV_per_atom_of_its_element": {"Zr 4d": 1.18, "Pt 5d": 0.39}}, "ground_state": {"method": "r²SCAN", "program": "our DFT code", "energy_above_hull_meV_per_atom": 231, "magnetic_order": "none"}, "notes_on_the_results": {"notes": ["Within 1.5 eV of the Fermi level the density of states, per eV and atom and averaged over about 0.1 eV, is highest (1.46) at +0.70 eV. Within 1.5 eV of the Fermi level it is lowest (0.37) at the lower end of that range.", "The remaining notes are on the crystal's structure and ground state.", "The crystal lies 231 meV per atom above another structure of this formula, one from the Materials Project in space group Cmcm."]}, "run_times": {"this_property": ["Our DFT code, r²SCAN single point with density of states (2 atoms, 11×11×11 k-mesh, 20×20×20 k-mesh for the density of states): 6 s on 4 vCPUs (AMD EPYC)."]}}